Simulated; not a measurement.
{"formula": "C4H10N12O2", "space_group": "Cc", "property": "relaxed structure and formation energy", "method": {"name": "r²SCAN+rVV10", "program": "dft", "known_error": "On molecular and organic crystals with hydrogen in our tests, none with a Hubbard U, it put 14 formation energies 0.1 eV per atom below their measured enthalpies, and made volumes 5% too small, on average. Its competing phases and elements may have used any of our builds. Put on one zero, their energies agreed within 0.13 meV per atom in nine of ten, but about one magnetic run in fifty ended in another state."}, "notes": ["The hull is built from a list of measured and predicted phases of these elements, in the same method. Most of those were relaxed by a learned potential and then loosely by DFT, which in a few left the potential's cell as it was.", "The formation energy leaves out zero-point energy, which matters with so much hydrogen, and in our tests those of compounds rich in N–H bonds lay 0.06 to 0.19 eV per atom below their measured enthalpies.", "The cohesive energy is relative to free atoms, and not to free molecules.", "An organic compound can lie far above the hull and still keep, since its bonds change only over high barriers.", "The groups are judged by their atoms' distances, and leave out bonds to metals.", "A label such as C1 counts that element's sites, in the structure's order.", "The formation energy is relative to graphite, H₂ molecules, O₂ molecules and N₂ molecules.", "Our list of phases has no other structure of this formula, so none was compared.", "In a crystal of molecules, the gap in r²SCAN+rVV10 was typically 35 to 45% narrower than by G₀W₀ in our tests."], "structure": {"cell": {"a": 4.586, "b": 17.277, "c": 12.688, "beta": 93}, "sites": [["C", "4a", 0, 0.0234, 0], ["C", "4a", 0.1039, 0.271, 0.7252], ["C", "4a", 0.2018, 0.0808, 0.9679], ["C", "4a", 0.3464, 0.084, 0.8696], ["H", "4a", 0.0361, 0.1589, 0.7006], ["H", "4a", 0.0797, 0.3057, 0.1007], ["H", "4a", 0.1276, 0.3863, 0.7534], ["H", "4a", 0.1417, 0.1385, 0.3189], ["H", "4a", 0.1516, -0.0036, 0.7816], ["H", "4a", 0.3031, 0.2994, 0.2909], ["H", "4a", 0.3093, 0.2238, 0.5195], ["H", "4a", 0.3994, 0.134, 0.4133], ["H", "4a", 0.4162, 0.3253, 0.6444], ["H", "4a", 0.436, 0.0447, 0.7233], ["O", "4a", 0.4209, 0.4346, 0.6757], ["O", "4a", 0.4843, 0.1789, 0.9709], ["N", "4a", 0.0216, 0.3556, 0.3737], ["N", "4a", 0.0413, 0.3352, 0.7778], ["N", "4a", 0.2061, 0.4578, 0.0958], ["N", "4a", 0.2205, 0.425, 0.0028], ["N", "4a", 0.2885, 0.1395, 0.0269], ["N", "4a", 0.3145, 0.0362, 0.787], ["N", "4a", 0.3259, 0.2729, 0.6608], ["N", "4a", 0.3214, 0.1662, 0.3506], ["N", "4a", 0.365, 0.2089, 0.5955], ["N", "4a", 0.3812, 0.48, 0.5955], ["N", "4a", 0.3987, 0.4637, 0.9422], ["N", "4a", 0.4547, 0.2939, 0.2356]], "relaxed_in": "r²SCAN+rVV10", "before_relaxation": {"source": "a measured one from the Crystallography Open Database", "space_group": "Cc", "cell": {"a": 4.718, "b": 17.467, "c": 12.943, "beta": 91.26}, "sites": [["C", "4a", 0, 0.0233, 0], ["C", "4a", 0.1002, 0.2737, 0.723], ["C", "4a", 0.199, 0.0807, 0.9666], ["C", "4a", 0.3392, 0.0847, 0.8693], ["H", "4a", 0.0058, 0.174, 0.7065], ["H", "4a", 0.0258, 0.3, 0.0975], ["H", "4a", 0.1168, 0.3742, 0.7575], ["H", "4a", 0.1558, 0.1411, 0.3215], ["H", "4a", 0.1768, 0.001, 0.7815], ["H", "4a", 0.3158, 0.2899, 0.2855], ["H", "4a", 0.3238, 0.2272, 0.5275], ["H", "4a", 0.3918, 0.1431, 0.4005], ["H", "4a", 0.3928, 0.313, 0.6435], ["H", "4a", 0.4268, 0.046, 0.7335], ["O", "4a", 0.4245, 0.4365, 0.6745], ["O", "4a", 0.4763, 0.1772, 0.9682], ["N", "4a", 0.0092, 0.3565, 0.3715], ["N", "4a", 0.0427, 0.3373, 0.7739], ["N", "4a", 0.2146, 0.4576, 0.0957], ["N", "4a", 0.2274, 0.426, 0.0039], ["N", "4a", 0.2827, 0.1374, 0.025], ["N", "4a", 0.3075, 0.0381, 0.7881], ["N", "4a", 0.3144, 0.2746, 0.6577], ["N", "4a", 0.3277, 0.1631, 0.347], ["N", "4a", 0.3509, 0.2099, 0.5946], ["N", "4a", 0.3855, 0.4811, 0.5941], ["N", "4a", 0.4035, 0.4651, 0.9431], ["N", "4a", 0.452, 0.2892, 0.2363]]}}, "values": {"formation_energy_eV_per_atom": -0.013, "energy_above_hull_meV_per_atom": 366, "cohesive_energy_eV_per_atom": 4.21, "band_gap_eV": 2.99, "gap_is_direct": false, "least_direct_gap_eV": 3.13, "density_g_per_cm3": 1.71, "volume_Å3_per_atom": 8.96, "magnetic_order": "none", "covalent_groups_of_non_metals_per_formula_unit": {"C3H2N7O2": 1, "CH8N5": 1}, "dimensions_of_bonding": 0, "is_polar": true, "nearest_neighbours_Å": {"H–N": 1.01, "O–N": 1.29, "C–N": 1.31, "N–N": 1.32}, "neighbours": {"C1 and C4": "2 N at 1.32 to 1.36 Å and 1 C at 1.43 to 1.44 Å", "C2": "3 N (1 at 1.32, 1 at 1.33 and 1 at 1.34 Å)", "C3": "1 N at 1.31 Å and 2 C at 1.43 and 1.44 Å", "H1": "1 N at 1.01 Å, facing 1 N at 2.68 Å (N–H···N 130°), with 1 N to the side at 2.24 Å (N–H···N 103°)", "H2": "1 N at 1.01 Å, facing 1 N at 2.37 Å (N–H···N 134°)", "H3, H5 and H9": "1 N at 1.01 to 1.02 Å, facing 1 O at 1.90 to 1.98 Å (N–H···O 141 to 146°)", "H4 and H7": "1 N at 1.02 Å, facing 1 O at 2.31 to 2.39 Å (N–H···O 124 to 148°)", "H6": "1 N at 1.02 Å, facing 1 N at 1.96 Å (N–H···N 155°)", "H8 and H10": "1 N at 1.02 Å, facing 1 N at 2.08 to 2.09 Å (N–H···N 155 to 170°)", "O1": "1 N at 1.29 Å", "O2": "2 N at 1.36 and 1.39 Å (111° apart)", "N1 and N5": "1 C at 1.31 to 1.32 Å and 1 O at 1.36 to 1.39 Å (C–N–O 106°)", "N2 and N7": "1 H at 1.02 Å, 1 C at 1.33 to 1.34 Å and 1 N at 1.40 Å (C–N–N 118 to 120°)", "N3 and N4": "2 N at 1.32 to 1.34 Å (107 to 111° apart)", "N6 and N12": "2 H at 1.01 to 1.02 Å (119 to 121° apart) and 1 C at 1.32 to 1.34 Å", "N8 and N9": "2 H at 1.01 to 1.02 Å (107 to 109° apart) and 1 N at 1.40 Å", "N10": "1 O at 1.29 Å, 1 N at 1.34 Å and 1 C at 1.36 Å", "N11": "1 N at 1.33 Å and 1 C at 1.34 Å (N–N–C 106°)"}, "lowest_mixture_of_other_formulas": [{"formula": "NH4CH2O2N", "space_group": "Ibam", "share_of_atoms": 0.393, "formation_energy_eV_per_atom": -0.731, "structure_is_from": "the Materials Project"}, {"formula": "C3H6N6", "space_group": "P2_1/c", "share_of_atoms": 0.357, "formation_energy_eV_per_atom": -0.23}, {"formula": "N2", "space_group": "P4_2/mnm", "share_of_atoms": 0.214, "formation_energy_eV_per_atom": -0.047, "structure_is_from": "the Materials Project"}, {"formula": "C", "share_of_atoms": 0.036}], "energy_above_that_mixture_meV_per_atom": 366}, "measured": ["Measured at an unlisted temperature: a = 4.718 Å, b = 17.467 Å, c = 12.943 Å and β = 91.26° (Zhang et al., Journal of the American Chemical Society, 2015; COD 4124381). The relaxed volume is 5.9% smaller. In the measured cell, the relaxed fractional coordinates put every atom but H within 0.09 Å of its measured place, and every H within 0.31 Å. A measured place of H is often rough, above all where it was found with X-rays, which hardly see H and put it too near the atom that it is bonded to.", "Measured: volume 9.52 Å³/atom (296 K, diffraction)."], "notes_on_the_results": {"notes": ["DFT reaches this structure both by itself and after a learned potential has taken the relaxation's first steps. No distortion of lower symmetry was looked for, except any that an order of spins or orbitals brings, so the crystal may be unstable against one.", "Its volume ends 6% smaller than in the measured structure from which it began. The calculation leaves out thermal and zero-point expansion.", "The strongest bonds, judged by their lengths, form separate C₃H₂O₂N₇ and CH₈N₅ groups, and the shortest contact between those is H–O at 1.90 Å. Between atoms other than H it is O–N at 2.81 Å.", "The relaxed crystal is itself among the listed phases, and the Materials Project or the COD lists a sample in its space group.", "No moments survive from a start with parallel spins.", "The band gap is indirect, from the zone-boundary point k = (0.5, 0.5, 0) to the zone-boundary point k = (0, 1, 0). The least direct gap lies at the zone-boundary point k = (0, 1, 0). Here k is in the reciprocal axes of the conventional cell."]}, "run_times": {"relaxation_and_ground_state": ["The learned potential PET-MAD, first guess at the structure, which DFT may not use (56 atoms): 37 s on 4 vCPUs (AMD EPYC).", "r²SCAN+rVV10 single point, 2 runs (56 atoms, 20 k-points, spin-polarised): 22 to 23 s each on 16 vCPUs (Intel Xeon).", "r²SCAN+rVV10 relaxation, 4 runs (56 atoms): from 28 s (96 k-points, 2 steps) to 51 s (20 k-points, 11 steps) on 16 vCPUs (Intel Xeon), summing to 2.5 min.", "r²SCAN+rVV10 single point with band energies, 3 runs (56 atoms, 20 k-points): from 16 s (bands at 37 k-points) to 41 s (bands at 61 k-points) on 16 vCPUs, summing to 76 s.", "Together these used 76 vCPU-minutes."]}}